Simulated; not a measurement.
{"formula": "CoCrF5", "space_group": "Immm", "property": "refractive index and optical absorption", "method": {"name": "r²SCAN+U by independent particles, moved to HSE06's gap, without excitons, local fields, phonons or spin–orbit coupling", "program": "dft", "known_error": "We have no test on magnets, and in our tests on 54 other crystals with direct gaps over 1.2 eV, it missed the refractive index measured below the gap by 3% on average."}, "notes": ["In a magnet one shift for all transitions is crude, and those within an ion's own shell, which colour many such crystals, are missing. Its magnetic order, with its orbitals, has less symmetry than the given structure, and so adds to any difference between polarisations. Domains, or warmth, would average that part out.", "The onsets share the error of HSE06's gap. In our tests on 44 magnetic insulators of 3d metals, HSE06 missed the measured gap, mostly an edge of absorption, by 0.7 eV on average, and was usually too wide.", "The remaining notes are on the crystal's structure and ground state.", "In our tests on five chlorides and bromides, the gap in r²SCAN with a U was up to 1.5 eV too narrow. We have tested no fluoride, whose gap may be several eV too narrow.", "r²SCAN+U can choose the wrong magnetic order, or give one to a crystal that really has none."], "caution": "The crystal's structure or ground state is in some doubt; see the notes after the results.", "structure": {"cell": {"a": 3.707, "b": 6.271, "c": 7.643}, "sites": [["Co", "2a", 0, 0, 0], ["Cr", "2c", 0.5, 0.5, 0], ["F", "2d", 0.5, 0, 0.5], ["F", "4h", 0, 0.306, 0.5], ["F", "4i", 0, 0, 0.2513]], "relaxed_in": "r²SCAN+U (U = 2.3 eV on Co and 1 eV on Cr)", "starting_structure": "a calculated one from the Alexandria database"}, "values": {"refractive_index_at_long_wavelengths": 1.55, "electronic_permittivity": 2.39, "refractive_index_at_589_nm": 1.56, "refractive_index_at_589_nm_by_polarisation": {"along a": 1.55, "along b": 1.55, "along c": 1.59}, "birefringence_at_long_wavelengths": 0.033, "birefringence_at_589_nm": 0.038, "abbe_number": 51, "onset_of_direct_absorption_at_1_per_μm_eV": 5.56, "onset_above_band_gap_eV": 0.64, "onset_of_direct_absorption_at_10_per_μm_eV": 6.4, "direct_absorption_at_589_nm_per_μm": 0, "efficiency_of_an_ideal_solar_cell_0.5_μm_thick_by_direct_absorption_percent": 0.0}, "ground_state": {"method": "r²SCAN+U", "program": "dft", "energy_above_hull_meV_per_atom": 68, "magnetic_order": "antiferromagnetic"}, "notes_on_the_results": {"notes": ["Every transition is moved up by 1.37 eV, which makes the least direct gap 4.93 eV, as in HSE06. That is also its band gap.", "The transition across r²SCAN+U's least direct gap is forbidden or nearly so: its Kane energy 2|p|²/m is under 0.01 eV. No transition at that point up to 3.0 eV higher has a mean Kane energy of 1 eV.", "Direct absorption that is under 1 per μm, but can still matter in a thick piece, begins at the least direct gap of 4.93 eV.", "Some polarisation reaches 1 per μm at 5.17 eV, and at 6.00 eV all of them do, a spread of 0.83 eV. By axis, it is first reached at 5.37 eV along a, 5.55 eV along b and 5.53 eV along c. In between, the strongest absorption falls back to 0.68 per μm, at 5.32 eV.", "Up to 12 eV, the mean ε₂, smoothed by 0.1 eV, has peaks of 1.8 at 6.7 eV, 2.5 at 9.1 eV and 3.0 at 10.5 eV.", "The remaining notes are on the crystal's structure and ground state.", "Another structure of this formula, one built by analogy in space group C2/c, lies 7 meV per atom below the crystal."]}, "run_times": {"this_property": ["HSE06 single point with band energies (14 atoms, 45 k-points, bands at 7 k-points, spin-polarised): 29 s on 16 vCPUs (AMD EPYC).", "r²SCAN+U single point with independent-particle optics (14 atoms, 250 k-points, 126 bands, k·p interpolation between the k-points, spin-polarised): 57 s on 16 vCPUs (AMD EPYC).", "r²SCAN+U single point with independent-particle optics (14 atoms, 250 k-points, 1 k-point for the optics, 44 empty bands, spin-polarised): 38 s on 16 vCPUs (AMD EPYC).", "Together these used 33 vCPU-minutes."]}}